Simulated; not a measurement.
{"material": "AlN with Ca on 33.3% of the cation sites and Ta on 16.7% of the cation sites, stress-free", "wanted": "its permittivity, stiffness and piezoelectric constants", "series": ["AlN with 16 X on cation sites and 8 Ta on cation sites, in a cell of 48 formula units, stress-free: the element X changes", "AlN with 16 Ca on cation sites and 8 X on cation sites, in a cell of 48 formula units, stress-free: the element X changes", "AlN with 2n Ca on cation sites and n Ta on cation sites, in a cell of 48 formula units, stress-free: the number n changes"], "method": "Plane-wave PAW DFT in our DFT code, at 0 K, in a neutral periodic cell of 48 formula units, Al24Ca16Ta8N48, with a smooth cutoff centred at 570 eV (510 in HSE06). Structures were searched with the learned potential PET-MAD, and relaxed on the forces of r²SCAN+rVV10. The cations are in one fixed quasi-random arrangement. The cell's a and c are relaxed, and it keeps its hexagonal shape. Values in r²SCAN, PBEsol, LDA and HSE06 are each relaxed again in that functional, on its own lattice. Gaps are between the last filled and the first empty level on four k-points that include Γ, after a search for lower electronic states. Optical permittivities and Born charges are by perturbation theory, on k-points that our DFT code refines. The ions' harmonic response, the stiffness and the Berry phases are by finite differences on the k-point (¼, ¼, ¼), and in HSE06 on those four points.", "definitions": "Permittivities are relative and at fixed strain, stiffnesses are at fixed field, and piezoelectric constants are the proper ones. All are those of one domain, with no part from moving walls, hopping defects or a change of phase. Axis 3 is c, from a cation to the anion that it bonds along c, and the tensors are averaged about it. d33f = e33/C33 and e31f = e31 − e33·C13/C33 are a clamped film's, kt² = e33²/(e33² + ε₀·ε33·C33), and the sound speed is the longitudinal one at open circuit. The effective polar frequency is that at which one vibration with all the Born charges' strength would give the ions' part of the permittivity. The shifts are means along axis 3, for a field or a strain along it, and linearity is tested only there. Coordinations are Hoppe's effective ones.", "known_errors": ["Mean errors of r²SCAN+rVV10 against measurements at room temperature, with marks that were set beforehand: undoped wurtzites' stiffness, 5% on 15 values (mark 10%); undoped wurtzites' piezoelectric constants, 17% on 6 values (mark 20%); undoped wurtzites' static permittivity, 8% on 5 values (mark 15%); AlScN's stiffness, 5% on 14 values (mark 10%) and 8% on 6 changes with doping (mark 50%); AlScN's piezoelectric constants e, 10% on 11 values (mark 20%) and 22% on 2 changes with doping (mark 50%); AlScN's piezoelectric constants d, 13% on 7 values (mark 30%); d33 in wurtzite alloys other than AlScN, 57% on 4 values (mark 30%), which misses; their gain in d33, 37% on 6 changes with doping (mark 50%); AlN alloys' coupling, 36% on 7 values (mark 30%) and 65% on 2 changes with doping (mark 50%), which misses; AlN alloys' sound speed, 6% on 5 values (mark 7%) and 20% on 3 changes with doping (mark 50%); AlN alloys' static permittivity, 19% on 8 values (mark 20%); wurtzites' optical permittivity, 12% on 11 values (mark 10%) and 37% on 5 changes with doping (mark 50%), which misses.", "For AlN and its alloys alone, the sizes were off by these amounts: static permittivity −35 to +15% (9 values); constants e −13 to +24% (14 values); constants d −22 to +28% (9 values); coupling −4 to +94% (7 values); stiffness −16 to +14% (19 values); optical permittivity −6 to −3% (3 values).", "Most alloys' measured values are films' or resonators', and laboratories differ by up to about half, so that error may not all be the method's. Strained films, GaN's piezoelectric constants and hosts other than AlN, GaN and ZnO weren't checked against measurements.", "Against denser k-meshes, in three alloys, the semilocal permittivities, stiffnesses and e33 moved by 0.2% at most, and the shears' e by under 2%.", "In 8 polar cells VASP, along our DFT code's patterns of shifts, differed on average by 12.6% in the ions' part of ε33, 1.2% in e33 and 0.3% in C33.", "In 12 nitride alloys, the standard deviation between two or three quasi-random arrangements was 0 to 8% in e33, 1 to 12% in d33f and 0 to 5% in ε33."], "doubts": ["Some of these results are doubtful; see the notes after them."], "phases": {"wurtzite": {"static_permittivity_33": {"r²SCAN+rVV10": 13.16, "r²SCAN": 13.14, "PBEsol": 14.38, "LDA": 15.05, "HSE06": 13.0}, "static_permittivity_11": {"r²SCAN+rVV10": 11.97, "r²SCAN": 12.17, "PBEsol": 12.69, "LDA": 12.86, "HSE06": 12.12}, "optical_permittivity_33": {"r²SCAN+rVV10": 5.56, "r²SCAN": 5.49, "PBEsol": 6.17, "LDA": 6.2, "HSE06": 5.16}, "optical_permittivity_11": {"r²SCAN+rVV10": 5.31, "r²SCAN": 5.26, "PBEsol": 5.85, "LDA": 5.88, "HSE06": 4.96}, "e33_C_per_m2": {"r²SCAN+rVV10": 2.1, "r²SCAN": 1.97, "PBEsol": 2.27, "LDA": 2.84, "HSE06": 1.97}, "e31_C_per_m2": {"r²SCAN+rVV10": -0.38, "r²SCAN": -0.35, "PBEsol": -0.41, "LDA": -0.42, "HSE06": -0.33}, "e15_C_per_m2": {"r²SCAN+rVV10": -0.26, "r²SCAN": -0.26, "PBEsol": -0.27, "LDA": -0.26, "HSE06": -0.27}, "d33_pm_per_V": {"r²SCAN+rVV10": 29.4, "r²SCAN": 27.8, "PBEsol": 40.1, "LDA": 77.4, "HSE06": 30.1}, "d31_pm_per_V": {"r²SCAN+rVV10": -10.2, "r²SCAN": -9.9, "PBEsol": -13.7, "LDA": -24.1, "HSE06": -10.8}, "d15_pm_per_V": {"r²SCAN+rVV10": -3.7, "r²SCAN": -3.8, "PBEsol": -4.1, "LDA": -3.7, "HSE06": -3.9}, "d33f_pm_per_V": {"r²SCAN+rVV10": 15.38, "r²SCAN": 14.53, "PBEsol": 19.1, "LDA": 30.08, "HSE06": 15.1}, "e31f_C_per_m2": {"r²SCAN+rVV10": -1.81, "r²SCAN": -1.67, "PBEsol": -2.15, "LDA": -3.2, "HSE06": -1.71}, "thickness_coupling_kt2_percent": {"r²SCAN+rVV10": 21.7, "r²SCAN": 19.8, "PBEsol": 25.4, "LDA": 39.0, "HSE06": 20.5}, "C33_GPa": {"r²SCAN+rVV10": 136, "r²SCAN": 136, "PBEsol": 119, "LDA": 94, "HSE06": 131}, "C11_GPa": {"r²SCAN+rVV10": 196, "r²SCAN": 191, "PBEsol": 187, "LDA": 192, "HSE06": 188}, "C12_GPa": {"r²SCAN+rVV10": 109, "r²SCAN": 101, "PBEsol": 109, "LDA": 122, "HSE06": 97}, "C13_GPa": {"r²SCAN+rVV10": 93, "r²SCAN": 91, "PBEsol": 91, "LDA": 92, "HSE06": 91}, "C44_GPa": {"r²SCAN+rVV10": 70, "r²SCAN": 68, "PBEsol": 66, "LDA": 71, "HSE06": 69}, "sound_speed_along_c_km_per_s": {"r²SCAN+rVV10": 6.18, "r²SCAN": 6.12, "PBEsol": 5.9, "LDA": 5.73, "HSE06": 6.03}, "gap_eV": {"r²SCAN+rVV10": 1.82, "r²SCAN": 1.85, "PBEsol": 1.55, "LDA": 1.5, "HSE06": 2.65}, "lattice_constants_A": {"r²SCAN+rVV10": [3.422, 5.104], "r²SCAN": [3.427, 5.132], "PBEsol": [3.427, 5.081], "LDA": [3.403, 4.994], "HSE06": [3.427, 5.128]}, "what_explains_them_in_r²SCAN+rVV10": {"c_over_a": 1.491, "mean_u": 0.3973, "least_and_most_buckling_of_a_column_A": [0.13, 0.91], "volume_per_cation_site_A3": 25.88, "density_g_per_cm3": 4.556, "by_element": {"Al": {"coordination": 3.7, "bond_A": 1.907, "bader_charge_e": 2.48, "born_charge_11_33_e": [2.72, 2.76], "shift_against_N_pm_per_MV_per_cm": 0.33, "shift_against_N_pm_per_percent_of_strain": 0.85}, "Ta": {"coordination": 4.0, "bond_A": 1.967, "bader_charge_e": 2.45, "born_charge_11_33_e": [3.94, 4.1], "shift_against_N_pm_per_MV_per_cm": 0.34, "shift_against_N_pm_per_percent_of_strain": 1.74}, "Ca": {"coordination": 4.1, "bond_A": 2.313, "bader_charge_e": 1.43, "born_charge_11_33_e": [2.16, 2.28], "shift_against_N_pm_per_MV_per_cm": 0.49, "shift_against_N_pm_per_percent_of_strain": 1.85}, "N": {"coordination": 3.0, "bond_A": 1.951, "bader_charge_e": -2.13, "born_charge_11_33_e": [-2.73, -2.82]}}, "largest_shear_stress_that_the_held_shape_leaves_GPa": 2.4, "effective_polar_frequency_11_33_per_cm": [470, 450], "ions'_part_of_the_permittivity_33": {"linear": 7.6, "between fields of ±1 MV/cm": 7.6}, "with_the_ions_clamped": {"e33_C_per_m2": -0.38, "C33_GPa": 336}, "ions'_part_of_e33_C_per_m2": {"linear": 2.48, "between strains of ±0.5%": 2.47}}}}, "changes": {"from": "AlN, stress-free", "the wurtzite phase's static permittivity along c": {"r²SCAN+rVV10": 4.01, "r²SCAN": 3.97, "PBEsol": 4.59, "LDA": 5.52, "HSE06": 3.85, "methods_agree_on_the_sign": "yes"}, "the wurtzite phase's e33, in C/m²": {"r²SCAN+rVV10": 0.59, "r²SCAN": 0.51, "PBEsol": 0.68, "LDA": 1.2, "HSE06": 0.44, "methods_agree_on_the_sign": "yes"}, "the wurtzite phase's d33 with its plane clamped, in pm/V": {"r²SCAN+rVV10": 11.46, "r²SCAN": 10.72, "PBEsol": 14.62, "LDA": 25.65, "HSE06": 11.08, "methods_agree_on_the_sign": "yes"}, "the wurtzite phase's thickness coupling kt², in %": {"r²SCAN+rVV10": 14.9, "r²SCAN": 13.4, "PBEsol": 17.8, "LDA": 31.1, "HSE06": 13.4, "methods_agree_on_the_sign": "yes"}, "the wurtzite phase's C33, in GPa": {"r²SCAN+rVV10": -248, "r²SCAN": -248, "PBEsol": -235, "LDA": -277, "HSE06": -250, "methods_agree_on_the_sign": "yes"}}, "r²SCAN+rVV10_structure_of_the_wurtzite_phase": {"cell_A": [[10.266, 0.0, 0.0], [0.0, 11.855, 0.0], [0.0, 0.0, 10.208]], "fractional_positions": {"Al": "0.9844 0.0112 0.0029; 0.1486 0.2428 0.9935; 0.9941 0.0016 0.5133; 0.1548 0.2583 0.4995; 0.9940 0.1657 0.7561; 0.1418 0.4086 0.7658; 0.0023 0.6766 0.2833; 0.9876 0.4671 0.5181; 0.9616 0.6566 0.6843; 0.3436 0.1744 0.2704; 0.5163 0.4223 0.2658; 0.5046 0.2574 0.5039; 0.5161 0.9281 0.2853; 0.4995 0.9659 0.7492; 0.8304 0.2421 0.9876; 0.6726 0.0072 0.5126; 0.8344 0.2510 0.5106; 0.6723 0.1691 0.7551; 0.8277 0.3976 0.7575; 0.6764 0.4906 0.9928; 0.8331 0.9274 0.2781; 0.6892 0.4794 0.5055; 0.8303 0.7529 0.4806; 0.6901 0.6279 0.7537", "Ta": "0.9975 0.1641 0.2536; 0.1756 0.7630 0.4806; 0.1390 0.8995 0.7767; 0.3206 0.1797 0.7375; 0.3514 0.6705 0.2637; 0.3247 0.6581 0.7574; 0.6652 0.1669 0.2595; 0.6807 0.6656 0.2526", "Ca": "0.1518 0.4265 0.2158; 0.9745 0.5232 0.9474; 0.1405 0.7395 0.0193; 0.1755 0.9356 0.2258; 0.3474 0.0098 0.9929; 0.5035 0.2614 0.9900; 0.3329 0.0056 0.4924; 0.4994 0.4364 0.7357; 0.3249 0.4896 0.9965; 0.5266 0.7273 0.9655; 0.3212 0.4793 0.4873; 0.5324 0.7450 0.5345; 0.6667 0.9949 0.0025; 0.8489 0.4275 0.2264; 0.8700 0.7493 0.0137; 0.8235 0.9002 0.7469", "N": "0.9723 0.0129 0.2018; 0.1688 0.2136 0.1866; 0.9956 0.1603 0.4474; 0.1227 0.4000 0.4368; 0.0189 0.0120 0.6971; 0.1441 0.2537 0.6882; 0.9927 0.1649 0.9459; 0.1354 0.3916 0.9503; 0.9931 0.5695 0.1615; 0.1760 0.7394 0.2554; 0.0053 0.6699 0.4814; 0.1315 0.9160 0.4465; 0.9855 0.4900 0.7042; 0.2475 0.7914 0.6548; 0.0393 0.7529 0.8071; 0.1452 0.9336 0.9633; 0.3767 0.0212 0.2370; 0.5058 0.2567 0.2254; 0.3280 0.2079 0.4546; 0.5350 0.4073 0.4512; 0.3238 0.0163 0.7233; 0.4991 0.2341 0.6912; 0.3047 0.1918 0.9194; 0.5188 0.4395 0.9526; 0.3606 0.5104 0.2365; 0.5184 0.7607 0.2256; 0.3423 0.6737 0.4473; 0.5305 0.9250 0.4641; 0.2789 0.5023 0.7180; 0.5074 0.6590 0.7340; 0.3141 0.6729 0.9422; 0.5035 0.9046 0.9058; 0.6742 0.0042 0.2349; 0.8301 0.2311 0.1897; 0.6755 0.1717 0.4512; 0.8382 0.4003 0.4536; 0.6542 0.0243 0.6903; 0.8376 0.2412 0.6949; 0.6840 0.1719 0.9342; 0.8182 0.3931 0.9479; 0.6543 0.5134 0.1882; 0.8459 0.7673 0.2602; 0.6936 0.6340 0.4305; 0.8357 0.9275 0.4673; 0.7027 0.4846 0.6840; 0.7986 0.7219 0.6557; 0.7284 0.6314 0.9322; 0.8532 0.9222 0.9640"}}, "notes_on_the_results": {"doubts": ["The wurtzite phase's softest strain has a modulus of 40 GPa in r²SCAN+rVV10, 43 GPa in r²SCAN, 33 GPa in PBEsol, 19 GPa in LDA and 42 GPa in HSE06, so the constants d that involve it are uncertain.", "The methods disagree widely on the wurtzite phase's d33 with its plane clamped, in pm/V: from 14.53 to 30.08."]}, "run_times": ["one phase's search with PET-MAD, and its r²SCAN+rVV10 relaxations in our DFT code, 2 runs (96 atoms): 181 to 751 s each on 8 vCPUs (AMD EPYC).", "r²SCAN+rVV10 relaxations and responses to fields and strains, for 1 phase, in our DFT code (96 atoms): 1,971 s on 16 vCPUs (Intel Xeon).", "the phases relaxed again in r²SCAN, in our DFT code, with steps from PET-MAD (96 atoms): 93 s on 8 vCPUs (AMD EPYC).", "r²SCAN relaxations and responses to fields and strains, for 1 phase, in our DFT code (96 atoms): 2,207 s on 16 vCPUs (Intel Xeon).", "the phases relaxed again in PBEsol, in our DFT code, with steps from PET-MAD (96 atoms): 56 s on 8 vCPUs (AMD EPYC).", "PBEsol relaxations and responses to fields and strains, for 1 phase, in our DFT code (96 atoms): 1,231 s on 16 vCPUs (Intel Xeon).", "the phases relaxed again in LDA, in our DFT code, with steps from PET-MAD (96 atoms): 89 s on 8 vCPUs (AMD EPYC).", "LDA relaxations and responses to fields and strains, for 1 phase, in our DFT code (96 atoms): 1,320 s on 16 vCPUs (Intel Xeon).", "HSE06 relaxations and responses to fields and strains, for 1 phase, in our DFT code (96 atoms): 270 s on one H100."]}